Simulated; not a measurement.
{"formula": "C3H6ClN3O4", "space_group": "Cmc2_1", "property": "relaxed structure and formation energy", "method": {"name": "r²SCAN+rVV10", "program": "dft", "known_error": "On molecular and organic crystals with hydrogen in our tests, none with a Hubbard U, it put 14 formation energies 0.1 eV per atom below their measured enthalpies, and made volumes 5% too small, on average."}, "notes": ["The hull is built from a list of measured and predicted phases of these elements, in the same method. Most of those were relaxed by a learned potential and then loosely by DFT, which in a few left the potential's cell as it was.", "The formation energy leaves out zero-point energy, which matters with so much hydrogen, and in our tests those of compounds rich in N–H bonds lay 0.06 to 0.19 eV per atom below their measured enthalpies.", "The cohesive energy is relative to free atoms, and not to free molecules.", "An organic compound can lie far above the hull and still keep, since its bonds change only over high barriers.", "The groups are judged by their atoms' distances, and leave out bonds to metals.", "A label such as C1 counts that element's sites, in the structure's order.", "The formation energy is relative to graphite, H₂ molecules, O₂ molecules, N₂ molecules and Cl₂ molecules.", "Our list of phases has no other structure of this formula, so none was compared.", "In a crystal of molecules, the gap in r²SCAN+rVV10 was typically 35 to 45% narrower than by G₀W₀ in our tests."], "structure": {"cell": {"a": 6.506, "b": 10.282, "c": 9.841}, "sites": [["C", "4a", 0, 0.247, 0], ["C", "8b", 0.1644, 0.1436, 0.0234], ["H", "4a", 0, 0.0381, 0.518], ["H", "4a", 0, 0.0424, 0.1749], ["H", "8b", 0.2346, 0.1098, 0.9295], ["H", "8b", 0.2224, 0.3336, 0.6011], ["O", "4a", 0, 0.2353, 0.766], ["O", "4a", 0, 0.4282, 0.855], ["O", "8b", 0.1668, 0.4, 0.1346], ["N", "4a", 0, 0.0507, 0.0701], ["N", "4a", 0, 0.3107, 0.8613], ["N", "4a", 0, 0.3584, 0.1006], ["Cl", "4a", 0, 0.1644, 0.359]], "relaxed_in": "r²SCAN+rVV10", "before_relaxation": {"source": "a measured one from the Crystallography Open Database", "space_group": "Cmc2_1", "cell": {"a": 6.681, "b": 10.441, "c": 9.971}, "sites": [["C", "4a", 0, 0.2503, 0], ["C", "8b", 0.1613, 0.1488, 0.0232], ["H", "4a", 0, 0.017, 0.5209], ["H", "4a", 0, 0.0419, 0.156], ["H", "8b", 0.2305, 0.1227, 0.9421], ["H", "8b", 0.2443, 0.3293, 0.5936], ["O", "4a", 0, 0.2386, 0.7699], ["O", "4a", 0, 0.4287, 0.8568], ["O", "8b", 0.1625, 0.3996, 0.1342], ["N", "4a", 0, 0.057, 0.0671], ["N", "4a", 0, 0.3119, 0.8629], ["N", "4a", 0, 0.3597, 0.0991], ["Cl", "4a", 0, 0.1574, 0.3583]]}}, "values": {"formation_energy_eV_per_atom": -0.238, "energy_above_hull_meV_per_atom": 590, "cohesive_energy_eV_per_atom": 4.02, "band_gap_eV": 2.62, "gap_is_direct": false, "least_direct_gap_eV": 2.73, "density_g_per_cm3": 1.85, "volume_Å3_per_atom": 9.68, "magnetic_order": "none", "covalent_groups_of_non_metals_per_formula_unit": {"C3H6N3O4": 1}, "dimensions_of_bonding": 0, "is_polar": true, "nearest_neighbours_Å": {"H–N": 1.03, "C–H": 1.09, "O–N": 1.21, "C–N": 1.51, "H–Cl": 2.03}, "neighbours": {"C1": "2 N at 1.51 Å and 2 C at 1.53 Å", "C2": "2 H at 1.09 Å (112° apart), 1 N at 1.51 Å and 1 C at 1.53 Å (N–C–C 89°)", "H1 and H2": "1 N at 1.03 to 1.05 Å, facing 1 Cl at 2.03 to 2.20 Å (N–H···Cl 141 to 159°)", "H3 and H4": "1 C at 1.09 Å", "O1, O2 and O3": "1 N at 1.21 to 1.22 Å", "N1": "2 H at 1.03 and 1.05 Å (115° apart) and 2 C at 1.51 Å (C–N–C 91°)", "N2 and N3": "2 O at 1.21 to 1.22 Å (127° apart) and 1 C at 1.51 Å", "Cl": "1 H at 2.03 Å"}, "lowest_mixture_of_other_formulas": [{"formula": "C3H3O3N3", "space_group": "C2/c", "share_of_atoms": 0.471, "formation_energy_eV_per_atom": -0.711, "structure_is_from": "the Materials Project"}, {"formula": "NH4Cl", "space_group": "P-43m", "share_of_atoms": 0.353, "formation_energy_eV_per_atom": -0.706, "structure_is_from": "the Materials Project"}, {"formula": "CO2", "space_group": "Pa-3", "share_of_atoms": 0.176, "formation_energy_eV_per_atom": -1.384, "structure_is_from": "the Materials Project"}], "energy_above_that_mixture_meV_per_atom": 590}, "measured": ["Measured at an unlisted temperature: a = 6.681 Å, b = 10.441 Å and c = 9.971 Å (Yan et al., Acta Crystallographica E, 2012; COD 2237095). The relaxed volume is 5.3% smaller. In the measured cell, the relaxed fractional coordinates put every atom but H within 0.08 Å of its measured place, and every H within 0.23 Å. A measured place of H is often rough, above all where it was found with X-rays, which hardly see H and put it too near the atom that it is bonded to.", "Measured: volume 10.23 Å³/atom (293 K, diffraction)."], "notes_on_the_results": {"notes": ["DFT reaches this structure both by itself and after a learned potential has taken the relaxation's first steps. No distortion of lower symmetry was looked for, except any that an order of spins or orbitals brings, so the crystal may be unstable against one.", "Its volume ends 5% smaller than in the measured structure from which it began. The calculation leaves out thermal and zero-point expansion.", "The strongest bonds, judged by their lengths, form separate C₃H₆O₄N₃ groups and single Cl atoms, and the shortest contact between those is H–Cl at 2.03 Å. Between atoms other than H it is O–N at 2.74 Å.", "The relaxed crystal is itself among the listed phases, and the Materials Project or the COD lists a sample in its space group.", "No moments survive from a start with parallel spins.", "The band gap is indirect, from the zone-boundary point k = (0, 1, 0) to the zone-boundary point k = (0.5, 0.5, 0). The least direct gap lies at Γ. Here k is in the reciprocal axes of the conventional cell."]}, "run_times": {"relaxation_and_ground_state": ["The learned potential PET-MAD, first guess at the structure, which DFT may not use (34 atoms): 16 s on 4 vCPUs (AMD EPYC).", "r²SCAN+rVV10 single point, 2 runs (34 atoms, 32 k-points, spin-polarised): 29 s to 1.8 min each on 16 vCPUs (Intel Xeon).", "r²SCAN+rVV10 relaxation, 4 runs (34 atoms): from 37 s (18 k-points, 5 steps) to 2.2 min (32 k-points, 18 steps) on 16 vCPUs (Intel Xeon), summing to 4.7 min.", "r²SCAN+rVV10 single point with band energies, 3 runs (34 atoms, 32 k-points): from 8 s (bands at 9 k-points) to 50 s (bands at 57 k-points) on 16 vCPUs (Intel Xeon), summing to 70 s.", "Together these used 2.2 vCPU-hours."]}}